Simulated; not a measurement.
{"formula": "Bi6SeO12", "space_group": "R-3", "property": "point defect", "of": {"defect": "Sn on Bi's site"}, "method": {"name": "HSE06 supercell at one k-point, with the atoms held where r²SCAN left them after a search in PBEsol, and corrected for its size", "program": "VASP 6.6.1, with our DFT code for the band gap and the permittivities, and pydefect 0.10.1 for the correction", "known_error": "Twenty donors' levels were 0.13 eV from measured ones on average, but the eight deeper than 0.1 eV were 0.3 off and the worst 1.2."}, "notes": ["Charges from +1 to −1 were calculated, in a supercell of 76 atoms whose images lie 10.4 Å apart. There, at one mean-value k-point, away from Γ, VASP relaxed nine defect structures with PBEsol, and then, with r²SCAN, the best at each charge that the defect held. A relaxation stops, often at its first step in the second functional, once it is predicted to gain under 4 meV more in the first or 8 meV in the second, and that gain is counted. One that runs out of steps may have up to 50 meV left. The size correction (after Kumagai and Oba) uses a static permittivity of 25 to 46 by axis.", "Only the nearest neighbours are listed, so longer bonds may be left out.", "The remaining notes are on the crystal's structure and ground state.", "With spin–orbit coupling a gap in r²SCAN is usually too narrow, so it needn't be nearer the real one than the gap without."], "values": {"host_band_gap_eV": 3.03, "stable_charges": [1, 0, -1], "transition_levels": [{"charges": "+1/0", "above_valence_band_eV": 2.01, "below_conduction_band_eV": 1.02}, {"charges": "0/-1", "above_valence_band_eV": 2.7, "below_conduction_band_eV": 0.33}]}, "structure": {"cell": {"a": 10.412, "c": 9.186}, "sites": [["Bi", "18f", 0.0471, 0.2372, 0.6597], ["Se", "3a", 0, 0, 0], ["O", "18f", 0.0363, 0.161, 0.8894], ["O", "18f", 0.0399, 0.203, 0.3922]], "relaxed_in": "r²SCAN", "starting_structure": "a calculated one from the Alexandria database"}, "ground_state": {"method": "r²SCAN", "program": "our DFT code", "energy_above_hull_meV_per_atom": 103, "magnetic_order": "none"}, "notes_on_the_results": {"notes": ["VASP then ran HSE06 on three of the defect's structures and on the perfect cell, with the atoms held. Those are the states that were stable in r²SCAN or might become so, and the hybrid hasn't tested any other charge. The valence-band top is the perfect cell's highest level, moved by r²SCAN's step from its k-point to the true top, and the gap of 3.0 eV is HSE06's by our DFT code. These values leave out spin–orbit coupling, which narrows the ground state's gap by 0.13 eV.", "As the Fermi level rises through the gap, the defect's charge goes from +1 to 0, then −1. (+1/0) lies 2.01 eV above the valence-band top and 1.02 eV below the conduction-band bottom. (0/−1) lies 2.70 eV above the valence-band top and 0.33 eV below the conduction-band bottom.", "Counting from the valence-band top, the study from r²SCAN's energies, in the same gap, has (+1/0) at 1.76 eV; (0/−1) at 2.91 eV.", "At a charge of −1, it has 4 O at 2.15 to 2.52 Å, where Bi had 4 O at 2.17 to 2.48 Å. At a charge of 0, with one unpaired electron and 80% of the atoms' spin on four O and one Se, it has 6 O at 2.00 to 2.31 Å, where Bi had 4 O at 2.17 to 2.48 Å, and 2 O atoms have moved 0.7 to 0.9 Å off their sites. At a charge of +1, it has 6 O at 2.00 to 2.31 Å, where Bi had 4 O at 2.17 to 2.48 Å, and 3 O atoms have moved 0.7 to 0.9 Å off their sites.", "In the study in r²SCAN, the last electron at a charge of −1 is bound hardly more deeply, if at all, than one that traps itself in the perfect crystal, which gains perhaps 0.69 eV with its self-interaction avoided. So it may belong or pass to the host, and that charge may not be stable. In such a compound of Bi, HSE06's gap may be too wide as well as too narrow, and the levels' depths err with it.", "The remaining notes are on the crystal's structure and ground state.", "Without spin–orbit coupling, a wide gap in r²SCAN of an oxide of Bi is typically within about 10% of the measured edge of absorption."]}, "run_times": {"this_property": ["Our DFT code, r²SCAN single point, 2 runs (19 atoms): 24 s (54 k-points) and 31 s (144 k-points) on 4 vCPUs.", "Our DFT code, HSE06 single point with band energies (19 atoms, 54 k-points, bands at 2 k-points): 99 s on 16 vCPUs (AMD EPYC).", "Our DFT code, r²SCAN single point with band energies (19 atoms, 80 k-points, bands at 4 k-points): 16 s on 4 vCPUs (Intel Xeon 6975P-C).", "Our DFT code, r²SCAN DFPT Γ-point phonons, permittivity and Born charges with their ground state (19 atoms, 4×4×4 k-mesh, further k-points of its own for the field's response): 3.6 min on 4 vCPUs (Intel Xeon 6975P-C).", "pydefect, finite-size charge corrections, 10 runs: 2 to 6 s each on 4 vCPUs, summing to 33 s.", "Its runs, timed or not, include those on the perfect crystal, and the semilocal search for the defect's structures."]}}